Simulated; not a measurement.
{"step": "Al(Me-amd)* → Al* + Me-amd*", "abbreviations": {"Me-amd": "N,N'-dimethylacetamidinate, C4H9N2"}, "face": "η₂-CuAl(001)", "about": "Part of a network of reactions for the thermal atomic layer deposition of CuAl on itself. The slab was cut from the crystal at rev-vdW-DF2's lattice (a = 12.064, b = 4.085, c = 6.914 Å), and is 11.3 Å thick, with its lowest 70% of atoms held and Al and Cu outermost. That cell is monoclinic, with β = 124.9°. In rev-vdW-DF2 it had the lowest surface energy of 43 endings of 6 low-index faces that aren't polar, each in its smallest cell, at chemical potentials midway between those of the film's equilibria with its two neighbouring solids. In rev-vdW-DF2's tests of this slab with Cl, CO and an adatom, a finer k-mesh than the energies' moved an energy of adsorption by up to 0.02 eV (1.6%), a wider cell (where the site was the same) by 0.01 eV (1.1%), and more held layers by 0.05 eV (3.6%), where the percentages are of those energies' mean size. The film is taken to be this form of the crystal, though it may grow in another, or be amorphous.", "method": "Plane-wave PAW DFT in our DFT code. rev-vdW-DF2 made the structures and vibrations, from starts that learned potentials proposed, and r²SCAN+rVV10, optB88-vdW and RPBE are single points on those structures. optB88-vdW is close kin to rev-vdW-DF2, so their agreement shows little, and RPBE has no dispersion, so it binds large fragments too weakly. A star marks what is adsorbed. Each fragment is alone in its cell on a clean face, where a film that grows is crowded and rough. Energies are electronic, with no zero-point energy unless they say so. The slab is Al60Cu55, with its lowest 80 atoms held, in a cell of 1.23 nm² by 30 Å, with a dipole correction. Its k-mesh is 2×2 shifted for structures and 3×3 shifted for energies, which are extrapolated from a Gaussian smearing of 0.2 eV. Each energy had a search for lower electronic states. rev-vdW-DF2's also tested for a magnet, and the other methods have spin only where it found one. Wavenumbers are with the slab held still, so by the reduced mass the stretch of a bond to one of its atoms is too low, by up to about half where that atom is much the lighter. Reactants and products are each at their lowest found, and apart, from runs that aren't among those timed here. Atoms count as bonded within 1.22 times the sum of their covalent radii plus 0.1 Å, and hollows of different stacking aren't told apart.", "search": "The learned potential PET-MAD began 32 scans, and refined the lowest. Another learned potential climbed from 32 copies of the lowest tops. A second search began from a low pose of Al(Me-amd)* that DFT had relaxed. DFT tried 4 of the lowest paths, and a lower one may exist. Moves between sites and conformers are taken to be faster than the step. One calculator jumped between all these structures, which is the likely cause of any warning on its trajectory's energy.", "known_errors": ["Against 15 barriers of small molecules on Ru, Rh, Ir and NiAl, derived from measurements (three are those of functionals that match molecular beams, one of them RPBE), the mean absolute error was 0.41 eV (46% of the mean size) in rev-vdW-DF2, 0.50 (55%) in r²SCAN+rVV10, 0.35 (39%) in optB88-vdW and 0.16 (18%) in RPBE. On average rev-vdW-DF2 put the 7 from the gas 0.56 eV (77%) too low, the 5 splittings on the surface 0.29 eV (31%) too low and the 3 recombinations 0.28 eV (22%) too high. In rev-vdW-DF2, 29 differences between them of over 0.2 eV (0.87 on average) were 58% off, and 86% had the right sign. So rev-vdW-DF2 missed our pass mark (0.2 eV and 25%, with differences under 50% off and 85% right in sign). RPBE met it. Trends between faces are barely tested. No measured case had a halogen, a precursor or a large ligand, or was on Mo or a silicide.", "In all 26 whole reactions that were checked against tabulated enthalpies (of metal halides, carbonyls and RuO₄), all four methods put the way from the gaseous precursor to the film too far uphill, by a mean 1.6 to 1.9 eV a molecule (47% to 57% of the mean size). Their spread doesn't show this error, and how it's shared among the steps is unknown.", "A random 162 steps were searched again on PET-MAD alone, about three times as hard and from another seed. In rev-vdW-DF2 its top was over 0.1 eV lower (about 14% of a typical barrier) in 24, and that much higher in 11. Only 10 of the lower ones were converged saddles that lead to the products, and those were at most 0.5 eV lower.", "As a test of the program alone, VASP made r²SCAN+rVV10 single points on the same structures for 1099 steps of smaller fragments without spin. Its barriers differed from our DFT code's by a mean 0.004 eV (0.6% of their mean size), and by at most 0.03."], "outcome": "The top is a saddle that was converged on DFT's forces, with a negative curvature along its mode. DFT relaxations from its two sides gave the structures before and after it. Those could stop at 0.05 eV/Å, so either may be a shelf and no true minimum. It's the highest point of a path of several stages, not all of which DFT followed.", "top_above_the_reactants_eV": {"rev-vdW-DF2": 0.49, "r²SCAN+rVV10": 0.58, "optB88-vdW": 0.51, "RPBE": 0.28, "range": "0.30 eV, 65% of their mean size (0.09 eV without RPBE)"}, "reaction_energy_eV": {"rev-vdW-DF2": -0.38, "r²SCAN+rVV10": -0.39, "optB88-vdW": -0.38, "RPBE": -0.84, "range": "0.46 eV, 92% of their mean size (0.01 eV without RPBE)", "signs": "agree"}, "rates": {"about": "By transition-state theory, at kT/h over the highest in free energy of the top and the two sides, with no tunnelling, diffusion or count of equivalent paths. Where two fragments meet, a constant is per site, and is to be multiplied by both coverages. The adsorbate's atoms vibrate harmonically on a rigid slab, with imaginary modes and those under 50 cm⁻¹ raised to that, which understates the entropy of what is loosely bound.", "°C": [200, 300, 400], "forward": {"rev-vdW-DF2_zero_point_change_to_the_top_eV": 0.01, "rev-vdW-DF2_prefactor_over_the_top_at_300_°C_per_s": "5.7e+13", "log10_rate_constant_per_s": {"rev-vdW-DF2": [8.3, 9.3, 10.0], "r²SCAN+rVV10": [7.4, 8.6, 9.4], "optB88-vdW": [8.2, 9.2, 9.9], "RPBE": [10.6, 11.2, 11.6], "range": [3.2, 2.6, 2.2], "range_without_RPBE": [0.9, 0.7, 0.6]}}, "backward": {"rev-vdW-DF2_zero_point_change_to_the_top_eV": -0.02, "rev-vdW-DF2_prefactor_over_the_top_at_300_°C_per_s": "3.1e+12", "log10_rate_constant_per_s": {"rev-vdW-DF2": [3.5, 5.1, 6.2], "r²SCAN+rVV10": [2.4, 4.2, 5.5], "optB88-vdW": [3.3, 4.9, 6.1], "RPBE": [0.8, 2.9, 4.3], "range": [2.7, 2.2, 1.9], "range_without_RPBE": [1.1, 0.9, 0.7]}}}, "in_rev-vdW-DF2": {"apart": {"Al(Me-amd)*": "Al to 2 Al and 1 Cu; N to 1 Al (×2); C to 1 Al", "Al*": "Al to 3 Al and 2 Cu", "Me-amd*": "N to 1 Al (×2)"}, "along_the_path": {"before": {"eV_against_the_top_on_the_structures_mesh": -0.17, "parting_Al1–N12_Å": 2.04, "bonded": "Al to 2 Al and 2 Cu; N to 1 Al (×2)"}, "top": {"eV_against_the_top_on_the_structures_mesh": 0.0, "parting_Al1–N12_Å": 2.77, "bonded": "Al to 1 Al and 1 Cu; N to 1 Al (×2)"}, "after": {"eV_against_the_top_on_the_structures_mesh": -0.31, "parting_Al1–N12_Å": 4.28, "bonded": "Al to 2 Al and 2 Cu; N to 1 Al (×2)"}}, "at_the_top": {"bonds_to_the_slab_Å": {"Al1–Cu(s)": [2.41], "Al1–Al(s)": [2.61], "N6–Al(s)": [1.99], "N12–Al(s)": [1.98]}, "own_bonds_Å": {"C2–N6": 1.47, "N6–C7": 1.33, "C7–C8": 1.51, "C7–N12": 1.36, "N12–C13": 1.48}, "bader_charge_e": -0.51, "bader_charges_e": {"Al1": 0.48, "C2": 0.3, "N6": -1.36, "C7": 0.98, "C8": 0.01, "N12": -1.37, "C13": 0.29}, "work_function_eV": {"clean": 4.09, "with_it": 3.29}, "d_band_centre_of_the_bonded_atoms_when_clean_eV": -3.45, "largest_move_of_a_slab_atom_Å": 0.49, "wavenumbers_cm-1": "65i 69 78 106 117 143 146 198 218 220 233 241 251 319 357 433 509 535 616 817 954 996 1018 1076 1086 1103 1118 1140 1336 1350 1378 1404 1410 1429 1435 1441 1443 1459 1493 2901 2909 2941 2960 2974 2988 2998 3021 3065", "structure_Å": "Al1 0.00 0.00 2.06; C2 3.05 -2.76 2.76; H3 3.36 -3.82 2.80; H4 2.97 -2.36 3.78; H5 3.84 -2.20 2.23; N6 1.79 -2.58 2.01; C7 0.66 -2.95 2.63; C8 0.74 -3.62 3.97; H9 -0.16 -4.21 4.18; H10 1.60 -4.29 4.02; H11 0.85 -2.87 4.78; N12 -0.55 -2.72 2.06; C13 -1.72 -2.81 2.95; H14 -2.03 -3.85 3.15; H15 -1.54 -2.29 3.91; H16 -2.56 -2.31 2.45; Al(s) -1.53 0.39 -0.02; Cu(s) 1.13 0.58 0.00; Al(s) 2.04 -1.80 0.21; Al(s) -1.07 -3.20 0.21"}}, "run_times": ["a search for a fragment's poses with the learned potential PET-MAD (131 atoms): 1,887 s on 16 vCPUs (Intel Xeon).", "a search for a step's saddles with the learned potential PET-MAD, 2 runs (131 atoms): 3,169 to 3,420 s each on 16 vCPUs (AMD EPYC, Intel Xeon).", "rev-vdW-DF2 search for a saddle and its ends in our DFT code, with the learned potential PET-MAD choosing the steps, 3 runs (131 atoms): 827 to 2,049 s each on 16 vCPUs (AMD EPYC, Intel Xeon).", "rev-vdW-DF2 relaxation of a slab in our DFT code (115 atoms): 109 s on 16 vCPUs (Intel Xeon).", "rev-vdW-DF2 single point on a slab in our DFT code, with a search for lower electronic states, 3 runs (115 to 131 atoms): 36 to 521 s each on 16 vCPUs (AMD EPYC).", "r²SCAN+rVV10 single point on a slab in our DFT code, with a search for lower electronic states, 2 runs (115 to 131 atoms): 228 to 516 s each on 16 vCPUs (AMD EPYC, Intel Xeon).", "optB88-vdW single point on a slab in our DFT code, with a search for lower electronic states, 2 runs (115 to 131 atoms): 98 to 135 s each on 16 vCPUs (AMD EPYC, Intel Xeon).", "RPBE single point on a slab in our DFT code, with a search for lower electronic states, 2 runs (115 to 131 atoms): 79 to 85 s each on 16 vCPUs (AMD EPYC).", "searches for saddles and their ends with a learned potential, and not DFT (131 atoms): 23 s on one shared H100.", "rev-vdW-DF2 force constants of an adsorbate by finite differences in our DFT code, 3 runs (131 atoms): 1,104 to 1,488 s each on 16 vCPUs (Intel Xeon)."]}